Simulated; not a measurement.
{"formula": "CsGdHgSe3", "space_group": "Cmcm", "property": "relaxed structure and ground state", "method": {"name": "r²SCAN", "program": "VASP 6.6.1", "in_general": "The crystal is relaxed with density functional theory in VASP, a plane-wave PAW code, using r²SCAN, a meta-GGA functional, with spin. DFT starts from a learned potential's guess (PET-MAD or PET-OMat) where that lies near the starting structure, and from the starting structure too where the guess goes far. A few collinear magnetic orders are tried wherever a moment survives, and the relaxation keeps the starting symmetry unless such an order lowers it. All this is at 0 K, for perfectly ordered crystals, without zero-point energy, spin–orbit coupling, a Hubbard U or long-range dispersion forces. VASP gives the energies, forces and stresses, and our own optimiser moves the atoms and the cell, with the stress corrected for the finite cutoff."}, "structure": {"cell": {"a": 4.307, "b": 16.107, "c": 11.18}, "sites": [["Cs", "4c", 0, 0.2567, 0.25], ["Gd", "4a", 0, 0, 0], ["Hg", "4c", 0, 0.5472, 0.25], ["Se", "4c", 0, 0.9409, 0.25], ["Se", "8f", 0, 0.3795, 0.543]], "relaxed_in": "r²SCAN", "starting_structure": "a measured one from the Crystallography Open Database", "before_relaxation": {"space_group": "Cmcm", "cell": {"a": 4.276, "b": 15.877, "c": 11.114}, "sites": [["Cs", "4c", 0, 0.2566, 0.25], ["Gd", "4a", 0, 0, 0], ["Hg", "4c", 0, 0.546, 0.25], ["Se", "4c", 0, 0.9392, 0.25], ["Se", "8f", 0, 0.3772, 0.544]]}}, "values": {"volume_Å3_per_atom": 32.31, "density_g_per_cm3": 6.23, "formation_energy_eV_per_atom": -1.446, "cohesive_energy_eV_per_atom": 3.57, "band_gap_eV": 1.85, "least_direct_gap_eV": 1.85, "magnetic_order": "antiferromagnetic", "net_spin_moment_μB_per_formula_unit": 0.0, "largest_atomic_spin_moment_μB": 6.98}, "measured": ["Measured at 153 K: a = 4.276 Å, b = 15.877 Å and c = 11.114 Å (Mitchell et al., Inorganic Chemistry, 2003; COD 4313801). The relaxed volume is 2.8% larger. In the measured cell, the relaxed fractional coordinates put every atom within 0.04 Å of its measured place."], "notes_on_the_results": {"notes": ["Relaxed CsGdHgSe₃: space group Cmcm, 12 atoms in the primitive cell, 32.31 Å³ per atom, 6.23 g/cm³", "Neighbours: Cs has 8 Se (2 at 3.67, 2 at 3.83 and 4 at 3.85 Å). Gd has 6 Se (4 at 2.94 and 2 at 2.95 Å) [GdSe₆ octahedron, angles 86 to 94°]. Hg has 4 Se (2 at 2.60 and 2 at 2.75 Å) [HgSe₄ tetrahedron, angles 103 to 126°]. Se1 has 2 Hg at 2.75 Å, 2 Gd at 2.95 Å and 2 Cs at 3.67 Å. Se2 has 1 Hg at 2.60 Å, 2 Gd at 2.94 Å and 3 Cs (1 at 3.83 and 2 at 3.85 Å). The shortest Gd–Hg distance is 3.61 Å.", "Formation energy: −1.446 eV per atom, from bcc Cs (space group Im-3m), ferromagnetic hcp Gd (space group P6_3/mmc), solid Hg (space group R-3m) and trigonal Se (space group P3_121).", "Magnetism: antiferromagnetic, with no net moment. Spins are parallel out to 4.31 Å, and opposed in all of the Gd–Gd pairs at 5.59 Å and in all at 7.06 Å. The spins form alternating (001) layers, 5.6 Å apart. The pairs that Se bridges at over 140° are Gd–Se–Gd at 5.59 Å (142°), all opposed. The moments within atomic spheres, whose radii are about 0.4 of each atom's shortest bond and so grow with it, are Gd ±6.98 μB.", "No state is clearly lower than this one, of those found from nine collinear starts. On the structure relaxed from parallel spins, rougher runs with fewer k-points give the states these energies in meV per Gd, by the share of Gd–Gd pairs that are opposed: all at 4.31 Å, half at 5.59 Å and half at 8.34 Å, −2.5; all at 4.31 Å, all at 5.59 Å and half at 8.34 Å, −2.3; all at 4.31 Å, none at 5.59 Å and half at 8.34 Å, −1.4; this order (none at 4.31 Å, all at 5.59 Å and none at 8.34 Å), −1.1; parallel, 0. With the full k-points, and relaxed only where that promised a gain, this state lies 0.8 meV per Gd below parallel spins. Relaxing this order promised next to no gain, so its structure is the one to which the parallel start relaxed. The list leaves out further states, from −0.9 up.", "Band gap (r²SCAN): 1.85 eV, direct, at Γ."]}, "run_times": {"this_calculation": ["VASP, r²SCAN single point, 9 runs (spin-polarised, light settings): from 5.8 min (12 atoms, 16 k-points) to 22 min (24 atoms, 12 k-points) on 4 vCPUs, summing to 2.0 h.", "VASP, r²SCAN single point, 7 runs (spin-polarised): from 6.5 min (12 atoms, 81 k-points) to 22 min (12 atoms, 80 k-points) on 16 vCPUs (AMD EPYC), summing to 85 min.", "The learned potential PET-OMat, finite-difference Hessian to precondition DFT's relaxation (12 atoms): 11 s on 4 vCPUs (AMD EPYC).", "VASP, r²SCAN relaxation (12 atoms, 20 k-points, spin-polarised, 3 steps): 8.3 min on 16 vCPUs (AMD EPYC).", "VASP, r²SCAN single point with band energies (12 atoms, 80 k-points, bands at 67 k-points, spin-polarised): 17 min on 16 vCPUs (AMD EPYC).", "Together these used 37 vCPU-hours."]}}